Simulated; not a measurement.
{"material": "amorphous La₂Si₂O₇", "defect": "P in place of La", "method": "These results are calculated by density functional theory, in the hybrid HSE06 unless a key names another functional. The film is modelled by 6 periodic cells, with no surface, which were chosen from 8 for a low energy, a wide gap and few dangling bonds. First the learned potential PET-MAD-S 1.6 quenched them from the melt at about 70 K/ps, with springs to keep hot anions from pairing. r²SCAN then aged each by keeping whichever of over 100 local disturbances lowered it, and r²SCAN+rVV10 relaxed it to zero stress. Plain r²SCAN then relaxed its atoms once more. Each site is a random La atom of a cell. The film only relaxes about the defect, and isn't melted or annealed with it, so an impurity that was there during growth may be bonded otherwise. Our plane-wave PAW DFT code relaxed each charge at fixed volume and spin, first in r²SCAN (500 eV) from distorted starts and from the neighbouring charges' structures, and then in HSE06 (450 eV) from the best of those, at Γ. Spin–orbit coupling and zero-point motion are left out. Charged cells have Kumagai and Oba's correction, and vertical levels that of Gake et al., both in our own code, with the film's dielectric constants from perturbation theory in r²SCAN, at Γ in one to three of its cells.", "known_error": "In our tests, mostly on vacancies, H and main-group guests in oxides and nitrides, a site's thermodynamic level in HSE06 moved by 0.05 eV in VASP at the same structures (root mean square), by 0.2 in a cell four times as large, and by 0.2 with 60% more starts, which moved a mean of six sites by 0.1. Most hardly moved, and a few by 1 eV or more. Those starts moved HSE06's vertical levels by 0.4 eV, and formation energies in both HSE06 and r²SCAN by 0.2, apart from two sites in Si₃N₄. Where we compared them, HSE06's gaps of such cells lay from about 1.5 eV under measured ones (SiO₂ and AlN) to about 1 over (Nb₂O₅), so whether a level near an edge is in a real film's gap isn't settled.", "check_against_measurements": "In HSE06, eleven vertical levels in amorphous oxides were 0.9 eV from measured absorption, photoemission and detrapping energies (root mean square), which misses our bar of 0.6, though an absorption also has the attraction that these leave out. The error in a change was 1.2 eV, against 2.1 for predicting none. HSE06's thermodynamic levels in two silicate glasses failed against redox potentials in melts: under 80% of pairs were in order, and changes were worse than predicting none. A melt compensates each charge and these cells don't, and the errors follow the defect's charge, by about 1 eV for each unit.", "definitions": "A level is the Fermi level at which two relaxed charges are equal in energy, whatever barrier lies between them. A vertical level keeps the atoms of its first charge, and has no attraction between electron and hole. Each method's edges are its own highest filled and lowest empty levels of the same cell with nothing added. They can be tail states, and they and the film's own traps can lie on the miscoordinated atoms that a fast quench leaves. U is the level at which a charge gains an electron less that at which it loses one. It is given only at sites where every carrier is on or beside the defect, and the spin on the P changes in both steps with no bond between anions made or broken, so its mean needn't be the difference of the mean levels. A carrier counts as spread if under about half of it lies in a sphere of 15 atoms' volume. So small a cell can't hold a shallow, hydrogen-like state. A state with no unpaired electron is spin-restricted. Each method has its own state of each charge, which is the lowest that it found, except that one with a spread carrier has to be 0.7 eV lower to count, and one with a carrier trapped elsewhere 0.5 eV. Charges that weren't tried can be lower, as the film itself can trap further carriers. A bond is any contact within 0.45 Å of the covalent radii's sum that no third atom bridges at over 80°. Formation energies have the Fermi level at the method's own valence edge, and exchange atoms with black P and double hcp La. They leave out what the glass itself gained, where undoing the defect shows a gain. If the P held all the change, its formal valence would be the charge plus 3. An atom's spin or share is that in its Voronoi cell.", "charges_tried": ["+2", "+1", "0", "−1"], "site": "2 of 6", "place_angstrom": [1.03, 6.84, 3.81], "bonds_of_the_La_that_was_there_in_r2scan": "O at 2.37, O at 2.42, O at 2.50, O at 2.57, O at 2.57, O at 2.61, O at 2.69 Å", "the_host_cells_atoms_by_number_of_bonds_in_r2scan": {"La": {"6": 3, "7": 6, "8": 11}, "O": {"2": 3, "3": 46, "4": 21}, "Si": {"4": 20}}, "structure_before_relaxing_made_from_the_r2scan_host": {"lattice_angstrom": [[11.827, -0.189, -0.436], [-0.199, 11.083, 0.387], [-0.418, 0.364, 11.994]], "positions_angstrom": {"La1": [10.43, 5.67, 6.01], "La2": [8.43, 5.66, 9.57], "La3": [3.99, 1.27, 1.88], "La4": [2.91, 9.39, 6.31], "La5": [5.82, 4.3, 0.14], "La6": [7.05, 10.59, 5.03], "La7": [8.84, 6.11, 2.24], "La8": [1.8, 6.75, 9.69], "La9": [2.69, 10.22, 9.88], "La10": [7.77, 9.98, 1.3], "La11": [11.55, 1.12, 1.29], "La12": [2.99, 3.25, 8.86], "La13": [9.23, 2.0, 6.92], "La14": [5.1, 6.84, 8.0], "La15": [2.03, 3.06, 4.61], "La16": [10.99, 10.38, 5.57], "La17": [5.8, 3.87, 4.61], "La18": [10.89, 8.59, 11.68], "La19": [8.29, 9.49, 8.28], "O20": [2.77, 7.09, 5.68], "O21": [8.95, 10.99, 6.29], "O22": [1.11, 5.15, 5.8], "O23": [4.07, 0.0, 7.26], "O24": [2.17, 2.31, 6.85], "O25": [2.13, 4.99, 2.81], "O26": [11.23, 2.18, 9.66], "O27": [1.05, 8.43, 1.99], "O28": [6.11, 4.75, 8.75], "O29": [0.45, 8.97, 9.79], "O30": [10.27, 4.05, 8.0], "O31": [6.45, 2.63, 1.75], "O32": [5.21, 0.39, 9.42], "O33": [1.73, 1.18, 9.04], "O34": [5.89, 10.26, 2.7], "O35": [4.79, 6.58, 1.01], "O36": [1.58, 9.41, 4.34], "O37": [9.56, 0.3, 8.83], "O38": [3.09, 4.09, 12.76], "O39": [-0.1, 6.92, 8.24], "O40": [9.83, 8.36, 1.66], "O41": [7.16, 8.4, 6.33], "O42": [2.78, 8.4, 11.36], "O43": [4.95, 7.71, 3.37], "O44": [5.21, 2.36, 7.78], "O45": [7.23, 3.42, 6.64], "O46": [10.95, 10.37, 3.06], "O47": [11.35, 2.41, 3.29], "O48": [6.78, 0.2, 7.2], "O49": [1.0, 4.36, 9.55], "O50": [6.89, 7.72, 9.32], "O51": [4.47, 0.16, -0.29], "O52": [9.88, 7.75, 9.54], "O53": [4.22, 6.35, 10.51], "O54": [8.41, 6.4, 4.69], "O55": [9.17, 1.73, 11.07], "O56": [7.08, 7.73, 1.85], "O57": [10.85, 7.92, 4.13], "O58": [8.65, 9.45, 3.68], "O59": [6.31, 5.38, 2.65], "O60": [6.08, 6.04, 5.99], "O61": [8.91, 3.49, 2.67], "O62": [4.16, 2.32, 3.9], "O63": [11.52, 1.29, 6.61], "O64": [6.67, 1.3, 11.32], "O65": [3.29, 8.36, 8.47], "O66": [7.57, 3.89, 11.29], "O67": [4.69, 9.82, 4.89], "O68": [1.9, 2.44, 2.27], "O69": [10.53, 5.81, 0.51], "O70": [3.0, 5.49, 7.84], "O71": [7.98, 9.22, 11.2], "O72": [10.54, 4.64, 10.42], "O73": [7.57, 2.56, 9.08], "O74": [4.69, 2.82, 10.55], "O75": [8.45, 6.34, 7.27], "O76": [5.42, 8.64, 11.3], "O77": [10.81, 5.09, 3.42], "O78": [3.41, 9.66, 2.52], "O79": [0.43, 6.75, 11.61], "O80": [10.78, 11.03, 11.55], "O81": [7.37, 1.86, 4.06], "O82": [1.22, 10.73, 7.26], "O83": [10.42, 8.93, 7.3], "O84": [7.2, 6.57, 11.58], "O85": [9.87, 3.5, 5.2], "O86": [1.48, 11.13, 2.13], "O87": [0.69, 4.02, 0.8], "O88": [3.65, 4.54, 5.53], "O89": [8.69, 1.0, 1.83], "Si90": [10.1, 8.98, 3.14], "Si91": [1.76, 9.68, 2.75], "Si92": [4.15, 7.63, 11.54], "Si93": [7.51, 6.82, 5.98], "Si94": [6.5, 3.36, 8.05], "Si95": [2.63, 5.58, 6.24], "Si96": [6.91, 8.04, 10.94], "Si97": [-0.56, 5.61, 12.13], "Si98": [1.21, 1.16, 7.49], "Si99": [10.27, 0.93, 10.11], "Si100": [11.28, 3.74, 9.22], "Si101": [10.29, 3.56, 3.65], "Si102": [7.83, 2.18, 2.52], "Si103": [4.75, 9.32, 3.36], "Si104": [7.74, 2.42, 10.74], "Si105": [2.14, 3.92, 1.61], "Si106": [5.8, 6.87, 2.28], "Si107": [11.1, 8.06, 8.48], "Si108": [5.38, 0.68, 7.8], "Si109": [5.1, 1.28, 10.8], "P110": [1.03, 6.84, 3.81]}}, "gap_in_hse06_ev": 5.89, "gap_in_r2scan_ev": 4.62, "levels": [{"charges": "+2/+1", "above_valence_edge_in_hse06_ev": 4.46, "below_conduction_edge_in_hse06_ev": 1.43, "above_valence_edge_in_r2scan_ev": 3.53}, {"charges": "+1/0", "above_valence_edge_in_hse06_ev": 1.58, "below_conduction_edge_in_hse06_ev": 4.31, "above_valence_edge_in_r2scan_ev": 0.78}, {"charges": "0/−1", "above_valence_edge_in_hse06_ev": 4.35, "below_conduction_edge_in_hse06_ev": 1.54, "above_valence_edge_in_r2scan_ev": 3.52}, {"charges": "+2/0", "above_valence_edge_in_hse06_ev": 3.02, "below_conduction_edge_in_hse06_ev": 2.87, "above_valence_edge_in_r2scan_ev": 2.16}], "vertical_levels": [{"from_charge": "+1", "to_charge": "+2", "above_valence_edge_in_hse06_ev": 0.2, "below_conduction_edge_in_hse06_ev": 5.69}, {"from_charge": "+1", "to_charge": "0", "above_valence_edge_in_hse06_ev": 4.4, "below_conduction_edge_in_hse06_ev": 1.5}, {"from_charge": "−1", "to_charge": "0", "above_valence_edge_in_hse06_ev": 1.43, "below_conduction_edge_in_hse06_ev": 4.47}], "u_by_charge_in_hse06_ev": {"+1": -2.88, "0": 2.77}, "states_in_hse06": [{"charge": "+2", "unpaired_electrons": 0, "lowest_of_the_charges_tried_at_fermi_levels": "below 3.02 eV", "formation_energy_in_r2scan_ev": 2.48, "correction_included_in_hse06_ev": 0.08, "bonds_of_the_added_P": "O at 1.50, O at 1.54, O at 1.55, O at 1.56 Å", "unpaired_electrons_tried_in_either_method": [0], "starts": {"HSE06": 1, "r²SCAN": 11}, "largest_force_ev_per_angstrom": 0.042, "relaxed_positions_of_atoms_that_moved_over_0.15_angstrom": {"La1": [10.41, 5.71, 6.18], "La3": [4.49, 1.38, 1.77], "La5": [5.95, 4.35, 0.05], "La6": [6.92, 10.66, 5.07], "La7": [8.94, 6.35, 2.39], "La9": [2.62, 10.17, 10.21], "La10": [7.42, 9.98, 1.15], "La11": [11.22, 1.02, 1.28], "La15": [2.7, 2.21, 4.87], "La17": [6.1, 4.02, 4.62], "O20": [3.39, 7.05, 6.05], "O22": [1.37, 5.4, 5.46], "O23": [4.09, 0.55, 6.59], "O24": [1.77, 2.74, 6.95], "O25": [1.94, 4.4, 3.24], "O27": [1.38, 6.82, 3.37], "O28": [6.24, 4.86, 8.78], "O31": [6.64, 2.66, 1.68], "O32": [4.86, 0.54, 9.16], "O33": [1.82, 0.97, 8.77], "O34": [5.35, 10.21, 2.69], "O36": [0.98, 8.94, 4.96], "O38": [3.11, 4.05, 13.08], "O40": [9.57, 8.75, 1.41], "O41": [7.32, 8.41, 6.22], "O42": [2.67, 8.26, 11.51], "O44": [5.23, 2.59, 7.77], "O46": [10.77, 10.45, 3.17], "O47": [11.45, 2.22, 3.29], "O50": [6.79, 7.81, 9.21], "O51": [4.62, 0.03, -0.38], "O54": [8.37, 6.14, 4.79], "O57": [10.17, 7.88, 3.8], "O58": [8.28, 9.75, 3.4], "O59": [6.47, 5.37, 2.61], "O61": [9.17, 3.57, 2.67], "O62": [4.65, 2.12, 3.87], "O63": [11.36, 1.08, 6.76], "O64": [6.67, 1.27, 11.03], "O65": [3.19, 8.61, 8.59], "O67": [4.77, 9.55, 5.11], "O68": [2.03, 1.96, 2.26], "O69": [10.54, 5.76, 0.67], "O70": [2.97, 5.29, 7.79], "O71": [7.71, 9.36, 11.09], "O72": [10.54, 4.55, 10.58], "O74": [4.59, 2.82, 10.67], "O76": [5.25, 8.6, 11.24], "O77": [11.38, 4.92, 3.4], "O78": [2.93, 9.14, 3.3], "O81": [7.62, 1.92, 3.98], "O82": [1.33, 11.34, 6.49], "O84": [7.11, 6.63, 11.44], "O85": [10.11, 3.58, 5.21], "O86": [0.63, 8.97, 2.13], "O87": [0.69, 3.93, 1.03], "O88": [3.78, 4.35, 5.42], "O89": [8.84, 1.14, 1.62], "Si90": [9.76, 9.19, 2.97], "Si91": [1.4, 8.56, 3.45], "Si94": [6.59, 3.49, 8.02], "Si95": [2.96, 5.53, 6.17], "Si96": [6.77, 8.1, 10.82], "Si97": [-0.56, 5.54, 12.29], "Si98": [1.12, 1.28, 7.34], "Si101": [10.49, 3.41, 3.68], "Si102": [8.04, 2.26, 2.46], "Si103": [4.53, 9.11, 3.58], "Si105": [2.1, 3.51, 1.77], "Si108": [5.27, 0.91, 7.57], "Si109": [5.08, 1.28, 10.62], "P110": [1.07, 5.47, 3.94]}}, {"charge": "+1", "unpaired_electrons": 1, "carriers": "on or beside the defect", "formation_energy_in_r2scan_ev": 6.0, "correction_included_in_hse06_ev": -0.07, "bonds_of_the_added_P": "O at 1.56, O at 1.60, O at 1.60 Å", "atoms_with_most_spin": [{"atom": "P110", "spin": 0.49}, {"atom": "O77", "spin": 0.21, "from_the_added_atom_angstrom": 2.2, "bonds": "Si at 1.65, La at 2.57, La at 2.62 Å"}, {"atom": "O27", "spin": 0.14, "from_the_added_atom_angstrom": 1.6, "bonds": "P at 1.56, Si at 1.72 Å"}], "other_minima": [{"uncorrected_energy_over_this_in_hse06_ev": 0.09, "unpaired_electrons": 1}], "unpaired_electrons_tried_in_either_method": [1], "starts": {"HSE06": 2, "r²SCAN": 21}, "largest_force_ev_per_angstrom": 0.042, "relaxed_positions_of_atoms_that_moved_over_0.15_angstrom": {"La3": [4.36, 1.33, 1.87], "La7": [9.04, 6.33, 2.45], "La9": [2.78, 10.19, 10.0], "La10": [7.52, 9.96, 1.17], "La11": [11.15, 1.17, 1.28], "La15": [2.28, 2.53, 4.7], "La17": [5.97, 3.94, 4.62], "O20": [3.48, 7.11, 6.0], "O22": [1.39, 5.58, 5.28], "O24": [1.72, 2.82, 6.95], "O25": [1.95, 4.58, 3.06], "O27": [2.03, 7.08, 3.34], "O33": [1.88, 1.06, 8.77], "O34": [5.56, 10.31, 2.68], "O36": [1.18, 9.17, 4.74], "O38": [3.09, 4.06, 12.98], "O40": [9.65, 8.7, 1.43], "O41": [7.28, 8.37, 6.24], "O46": [10.84, 10.52, 3.08], "O50": [6.81, 7.8, 9.17], "O54": [8.41, 6.19, 4.77], "O57": [10.33, 7.96, 3.86], "O58": [8.4, 9.72, 3.4], "O62": [4.33, 2.13, 3.95], "O63": [11.4, 1.03, 6.79], "O67": [4.72, 9.69, 5.02], "O68": [1.92, 2.08, 2.19], "O70": [2.9, 5.36, 7.71], "O71": [7.77, 9.31, 11.07], "O76": [5.27, 8.62, 11.2], "O77": [10.94, 5.01, 3.57], "O78": [3.07, 9.51, 2.97], "O82": [1.42, 11.47, 6.44], "O84": [7.08, 6.61, 11.39], "O86": [0.71, 8.93, 1.99], "O88": [3.7, 4.42, 5.37], "O89": [8.75, 1.11, 1.65], "Si90": [9.88, 9.2, 2.96], "Si91": [1.62, 8.75, 3.26], "Si95": [2.92, 5.63, 6.09], "Si96": [6.78, 8.09, 10.79], "Si98": [1.16, 1.34, 7.33], "Si103": [4.6, 9.26, 3.48], "Si105": [2.07, 3.61, 1.65], "P110": [1.18, 5.82, 3.71]}}, {"charge": "0", "unpaired_electrons": 0, "carriers": "on or beside the defect", "lowest_of_the_charges_tried_at_fermi_levels": "above 3.02 eV and below 4.35 eV", "formation_energy_in_r2scan_ev": 6.79, "bonds_of_the_added_P": "O at 1.65, O at 1.65, O at 1.66 Å", "unpaired_electrons_tried_in_either_method": [0, 2], "starts": {"HSE06": 1, "r²SCAN": 46}, "largest_force_ev_per_angstrom": 0.047, "relaxed_positions_of_atoms_that_moved_over_0.15_angstrom": {"La1": [10.51, 6.04, 5.9], "La3": [4.41, 1.38, 1.79], "La7": [8.71, 6.16, 2.1], "La11": [11.6, 0.77, 1.5], "La13": [9.34, 2.06, 6.84], "La15": [2.29, 2.43, 4.59], "La16": [11.13, 10.3, 5.69], "La17": [5.95, 3.93, 4.58], "La18": [11.06, 8.65, 11.96], "O20": [3.59, 7.02, 5.96], "O22": [1.39, 5.54, 5.28], "O25": [1.92, 4.5, 3.09], "O26": [11.29, 2.19, 9.91], "O27": [1.48, 8.86, 4.6], "O29": [0.45, 8.96, 9.96], "O30": [10.24, 3.95, 8.17], "O31": [6.66, 2.82, 1.81], "O34": [5.73, 10.47, 2.68], "O36": [1.28, 11.38, 4.23], "O38": [3.16, 4.21, 12.97], "O40": [9.84, 8.27, 1.89], "O43": [4.73, 7.92, 3.08], "O46": [10.55, 10.38, 3.37], "O47": [11.52, 2.35, 3.32], "O52": [9.86, 7.76, 9.73], "O56": [6.98, 7.8, 1.71], "O57": [10.45, 8.1, 4.6], "O58": [8.24, 9.36, 3.57], "O59": [6.24, 5.54, 2.68], "O61": [9.16, 3.58, 2.7], "O62": [4.41, 2.18, 3.85], "O67": [4.82, 9.74, 4.98], "O68": [2.02, 2.12, 1.98], "O70": [2.84, 5.34, 7.68], "O71": [7.85, 9.28, 11.24], "O75": [8.59, 6.34, 7.19], "O76": [5.34, 8.58, 11.12], "O77": [11.32, 5.01, 3.32], "O78": [3.21, 10.13, 2.94], "O79": [0.47, 6.81, 11.75], "O80": [10.63, 11.0, 11.62], "O81": [7.58, 1.96, 4.08], "O82": [1.3, 10.66, 7.5], "O83": [10.41, 9.01, 7.52], "O85": [10.15, 3.73, 5.2], "O86": [0.78, 9.85, 2.08], "O88": [3.73, 4.36, 5.38], "Si90": [9.79, 8.94, 3.39], "Si91": [1.61, 9.96, 3.46], "Si95": [2.93, 5.58, 6.05], "Si101": [10.53, 3.54, 3.67], "Si102": [8.03, 2.28, 2.55], "Si103": [4.64, 9.5, 3.41], "Si105": [2.13, 3.69, 1.61], "Si106": [5.69, 6.98, 2.19], "Si107": [11.06, 8.11, 8.67], "P110": [1.05, 5.76, 3.68]}}, {"charge": "−1", "unpaired_electrons": 1, "carriers": "on or beside the defect", "lowest_of_the_charges_tried_at_fermi_levels": "above 4.35 eV", "formation_energy_in_r2scan_ev": 10.31, "correction_included_in_hse06_ev": 0.26, "bonds_of_the_added_P": "O at 1.66, O at 1.68 Å", "atoms_with_most_spin": [{"atom": "P110", "spin": 0.73}], "unpaired_electrons_tried_in_either_method": [1], "starts": {"HSE06": 1, "r²SCAN": 35}, "largest_force_ev_per_angstrom": 0.012, "relaxed_positions_of_atoms_that_moved_over_0.15_angstrom": {"La1": [10.5, 6.02, 5.71], "La2": [8.55, 5.66, 9.48], "La3": [4.34, 1.36, 1.83], "La11": [11.53, 0.85, 1.53], "La15": [2.17, 2.58, 4.56], "La16": [11.13, 10.3, 5.69], "La18": [10.96, 8.67, 11.97], "O20": [3.64, 7.06, 6.01], "O22": [1.52, 5.61, 5.2], "O25": [2.23, 4.6, 2.99], "O26": [11.34, 2.2, 9.98], "O27": [1.36, 8.95, 4.69], "O30": [10.23, 3.91, 8.23], "O34": [5.65, 10.43, 2.67], "O36": [1.21, 11.46, 4.23], "O40": [9.8, 8.35, 1.9], "O43": [4.7, 7.88, 3.08], "O46": [10.47, 10.46, 3.4], "O47": [11.42, 2.58, 3.16], "O52": [9.89, 7.74, 9.69], "O56": [6.96, 7.76, 1.75], "O57": [10.38, 8.17, 4.6], "O58": [8.17, 9.38, 3.58], "O59": [6.18, 5.49, 2.71], "O60": [6.18, 5.94, 6.08], "O67": [4.8, 9.69, 5.0], "O68": [1.99, 2.18, 1.98], "O70": [2.82, 5.39, 7.72], "O72": [10.62, 4.74, 10.53], "O75": [8.62, 6.31, 7.19], "O77": [10.65, 5.22, 3.39], "O78": [3.14, 10.1, 3.02], "O79": [0.49, 6.87, 11.77], "O80": [10.65, 11.02, 11.65], "O82": [1.3, 10.67, 7.52], "O83": [10.41, 9.03, 7.52], "O85": [10.03, 3.6, 5.22], "O86": [0.71, 9.88, 2.13], "O87": [0.75, 4.15, 0.92], "O88": [3.76, 4.36, 5.49], "Si90": [9.74, 9.01, 3.39], "Si91": [1.53, 10.02, 3.51], "Si95": [2.98, 5.62, 6.1], "Si97": [-0.52, 5.73, 12.24], "Si100": [11.31, 3.72, 9.4], "Si103": [4.59, 9.46, 3.43], "Si105": [2.18, 3.72, 1.54], "Si106": [5.68, 6.94, 2.21], "Si107": [11.08, 8.09, 8.62], "P110": [1.75, 6.06, 3.6]}}]}